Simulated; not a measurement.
{"formula": "HfTiCo2Cu2Al2", "space_group": "P-4m2", "property": "electric field gradients and quadrupole couplings", "method": {"name": "r²SCAN", "program": "dft", "known_error": "In our tests on 74 crystals, none a known magnet or with a U, 83 quadrupole couplings lay typically 10% from the measured ones, but small ones can be far off, and in four salts with nearly degenerate d orbitals Fe's Mössbauer splittings were mostly 1.6 to 3 times too large."}, "notes": ["The gradients are for atoms at rest. Vzz is the tensor's principal value of largest size. A coupling is the size of eQVzz/h, for the isotope's tabulated quadrupole moment Q (Stone, IAEA, INDC(NDS)-0833, 2021). A site's number counts its element's sites in the structure's order.", "Spin–orbit coupling is left out, which can move the gradients at and beside Hf. In our tests it moved some heavy elements' by next to nothing, and Bi's in Bi₂Se₃ by over half.", "The remaining notes are on the crystal's structure and ground state.", "r²SCAN puts the magnetic metals Cr, Fe and Co too low in energy beside many of their compounds, so one that has been made can seem unstable, most of all where that element is among its competing phases.", "r²SCAN can give a metal moments that are too large, or that the real one lacks, and can choose the wrong order."], "caution": "Some of these results are doubtful; see the notes after them.", "values": {"sites": {"Hf": {"Vzz_1e21_V_per_m2": -1.82, "asymmetry": 0.5, "isotope": "177Hf", "quadrupole_coupling_size_MHz": 149, "highest_NQR_line_MHz": 31.0}, "Ti": {"Vzz_1e21_V_per_m2": 0.62, "asymmetry": 0.0, "isotope": "49Ti", "quadrupole_coupling_size_MHz": 3.72, "highest_NQR_line_MHz": 0.796}, "Co": {"Vzz_1e21_V_per_m2": -0.82, "asymmetry": 0.22, "isotope": "59Co", "quadrupole_coupling_size_MHz": 8.3, "highest_NQR_line_MHz": 1.77}, "Cu": {"Vzz_1e21_V_per_m2": 0.1, "asymmetry": 0.01, "Vzz_axis": "at 18° to its shortest bond (to Ti)", "isotope": "63Cu", "quadrupole_coupling_size_MHz": 0.543, "highest_NQR_line_MHz": 0.272}, "Al1": {"Vzz_1e21_V_per_m2": 0.42, "asymmetry": 0.0, "isotope": "27Al", "quadrupole_coupling_size_MHz": 1.49, "highest_NQR_line_MHz": 0.446}, "Al2": {"Vzz_1e21_V_per_m2": -0.24, "asymmetry": 0.54, "isotope": "27Al", "quadrupole_coupling_size_MHz": 0.841, "highest_NQR_line_MHz": 0.24}}}, "structure": {"cell": {"a": 4.245, "c": 6.052}, "sites": [["Hf", "1a", 0, 0, 0], ["Ti", "1c", 0.5, 0.5, 0.5], ["Co", "2g", 0, 0.5, 0.2633], ["Cu", "2g", 0, 0.5, 0.7372], ["Al", "1b", 0.5, 0.5, 0], ["Al", "1d", 0, 0, 0.5]], "relaxed_in": "r²SCAN", "starting_structure": "a calculated one from the Open Quantum Materials Database"}, "ground_state": {"method": "r²SCAN", "program": "dft", "energy_above_hull_meV_per_atom": 77, "magnetic_order": "antiferromagnetic"}, "notes_on_the_results": {"notes": ["Among the atoms of Cu, Vzz lies along 4 different directions.", "By Löwdin's projections, Cu's d orbitals hold 9.66 electrons, and dxy + dx²−y² − (dxz + dyz)/2 − dz² is 0.00, with z along the axis of Vzz. These counts move charge from anions to cations, so they compare only between sites with like neighbours, and to about 0.03 electron. A positive imbalance makes Vzz more positive, but uneven p orbitals, which aren't counted, often outweigh it.", "At Hf, Ti, Co, Al1 and Al2, a coarser mesh of k-points may change the gradient by up to a quarter, or by 0.04 × 10²¹ V/m² where it is small.", "The gradients are those of the magnetic state, whose order, uneven filling of the orbitals or slight distortion can give a site a gradient or an asymmetry that the structure's symmetry forbids. Where it makes a site's atoms differ, the largest is given. Vzz runs from +0.52 to +0.62 at Ti and from +0.38 to +0.42 at Al1. An NQR line leaves out the hyperfine field of that order, which would split it."]}, "run_times": {"this_property": ["r²SCAN single point with electric field gradients, 2 runs (32 atoms, spin-polarised): 72 s (5×5×5 k-mesh) and 2.1 min (6×6×6 k-mesh) on 16 vCPUs (AMD EPYC).", "r²SCAN single point (32 atoms, 200 k-points, spin-polarised): 1.9 min on 16 vCPUs (AMD EPYC).", "Together these used 84 vCPU-minutes."]}}